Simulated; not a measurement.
{"material": "amorphous Si₄₉Ga₂₁Te₃₀", "family": "selector and phase-change alloys", "design": {"base": "Si", "second": "Te", "second_percent": 30, "third": "Ga", "third_percent": 21, "fourth": null, "fourth_percent": 0}, "nominal_atomic_percent": {"Ga": 21.0, "Si": 49.0, "Te": 30.0}, "method": "One cell of this glass, which learned potentials quenched from the melt and DFT then relaxed. One cell's values scatter about the glass's. The melts were cooled under a load, which was chosen to bring six trial glasses near their measured densities. So fast a quench leaves more disorder than a real glass has, and the composition may really crystallise or unmix. VASP then calculated the cells in r²SCAN+rVV10 at one k-point, without spin. A cell counts as relaxed if no force is over 0.15 eV/Å. A learned potential proposes how the ions follow a strain or a field, and directions in which it slides are pinned. That can leave one cell's modulus a fifth too high. The moduli are Voigt's averages, an upper bound. Neighbours are counted within 0.4 Å of the sum of their covalent radii but not across four-membered rings, and their means are over the atoms. The mean bond length averages each kind of bond's median. The formation energy is from the elements' crystals and molecules, whose runs had their own cutoff and k-meshes, with no correction. The electrons' responses are plain r²SCAN's. The spectrum is of independent electrons on a finer mesh, with the empty bands raised by HSE06's shift. Tauc's line is fitted where α is 100,000 to 400,000 per cm. The index is at 1550 nm, from that spectrum alone. The index leaves out the defects' absorption, below the Tauc gap or under 0.25 eV in r²SCAN. A nearly gapless cell's index can be a fifth from the others'.", "check_against_measurements": {"summary": "Against measurements on chalcogenide films and glasses, this method's mean error, and its root-mean-square error in a change, were: density 3% low and 4% (32 cases, and 1 with no value); Young's modulus 14% low and 20% (32 cases); index 7% high and 11% (18 cases); dielectric constant κ 4% high and 24% (8 cases, and 2 with no value); Tauc gap 22% low and 29% (27 cases). Over amorphous materials of all sorts, they were 1% high and 2% for 50 bond lengths, and 1% high and 13% for 53 coordination numbers. Between like materials the Tauc gap did no better than predicting no change. There were too few cases to judge dielectric constant κ. No formation energy or thermal conductivity was compared.", "properties": {"density": {"bar": "met", "least_change_taken_as_resolved": "10%"}, "Young's modulus": {"bar": "missed, with an error in a change of 20%, against a bar of 13% and 44% for predicting no change", "least_change_taken_as_resolved": "22%"}, "refractive index": {"bar": "missed, with an error in a change of 11%, against a bar of 3.5% and 22% for predicting no change", "least_change_taken_as_resolved": "13%"}, "mean bond length": {"bar": "missed, with an error in a change of 2.7% among films, against a bar of 2% and 22% for predicting no change", "least_change_taken_as_resolved": "4%"}, "mean coordination number": {"bar": "missed, with an error in a change of 13% (15% among films), against a bar of 10% and 69% for predicting no change", "least_change_taken_as_resolved": "17%"}}, "failed": {"Tauc gap, between like materials": "an error in a change of 29%, against a bar of 9% and 24% for predicting no change"}}, "atoms_in_the_cell": {"Ga": 22, "Si": 51, "Te": 31}, "density_g_per_cm3": 4.244, "youngs_modulus_gpa": 58.885, "mean_coordination": 3.519, "mean_bond_length_angstrom": 2.493, "formation_energy_ev_per_atom": 0.018, "static_dielectric_constant": 16.756, "refractive_index": 3.869, "tauc_gap_ev": 0.901, "bulk_modulus_gpa": 38.881, "shear_modulus_gpa": 23.6, "electronic_dielectric_constant": 13.007, "hse06_gap_between_levels_at_gamma_ev": 0.677, "failures": [], "structure_from_the_learned_potential": {"cubic_cell_side_angstrom": 13.885, "positions_angstrom": {"Ga": [[2.622, 4.729, 8.229], [0.834, 5.316, 4.742], [1.466, 2.439, 1.201], [10.396, 7.278, 8.54], [2.456, 8.717, 8.235], [2.727, 3.744, 12.236], [6.503, 9.579, 7.466], [8.55, 1.437, 4.823], [13.814, 5.943, 10.438], [12.128, 13.681, 3.262], [4.253, 8.969, 3.645], [1.886, 9.494, 3.431], [0.348, 11.645, 10.49], [7.218, 7.831, 5.939], [5.421, 3.905, 3.79], [8.456, 1.876, 12.703], [7.232, 11.592, 10.234], [2.817, 7.366, 13.066], [8.876, 13.486, 1.433], [6.829, 5.782, 11.771], [2.014, 1.325, 5.949], [12.035, 2.779, 6.2]], "Si": [[11.526, 4.063, 2.634], [12.557, 11.353, 12.228], [10.715, 10.084, 11.433], [9.992, 3.636, 13.087], [1.873, 9.801, 10.28], [5.959, 9.589, 9.832], [12.562, 11.382, 3.755], [4.131, 12.827, 9.431], [10.166, 7.356, 0.338], [11.232, 6.549, 6.399], [10.894, 4.128, 10.99], [9.239, 3.236, 9.603], [12.581, 7.856, 3.014], [13.522, 2.712, 13.582], [0.409, 4.554, 12.425], [13.292, 2.658, 8.241], [12.224, 2.257, 10.28], [0.956, 7.337, 3.431], [11.161, 7.895, 12.188], [8.948, 11.546, 11.924], [8.478, 11.322, 0.367], [11.804, 6.172, 1.602], [13.338, 1.046, 12.008], [4.021, 10.702, 10.565], [13.204, 3.505, 4.228], [11.127, 0.414, 1.181], [13.701, 6.1, 0.207], [10.998, 8.159, 4.713], [6.12, 11.223, 0.608], [1.708, 10.231, 1.139], [11.786, 13.464, 12.938], [0.291, 4.802, 8.42], [12.063, 9.899, 1.974], [3.543, 9.523, 13.757], [8.652, 4.07, 7.501], [13.536, 6.18, 6.675], [9.719, 9.453, 1.439], [9.696, 13.804, 11.889], [11.45, 2.699, 0.767], [1.747, 6.616, 1.332], [13.47, 10.106, 0.117], [1.225, 7.786, 11.323], [11.423, 6.34, 10.479], [10.333, 4.434, 5.978], [4.967, 12.5, 7.278], [2.915, 13.24, 13.11], [4.468, 11.458, 12.754], [0.774, 0.769, 7.935], [13.397, 8.083, 12.895], [1.315, 13.638, 11.442], [2.408, 0.568, 9.595]], "Te": [[4.37, 0.282, 5.488], [2.073, 12.689, 1.549], [5.111, 6.757, 4.829], [10.891, 0.452, 5.59], [10.493, 9.901, 8.907], [5.612, 8.79, 1.291], [3.603, 2.833, 9.855], [7.318, 8.314, 11.529], [7.013, 3.269, 10.784], [8.717, 7.989, 3.535], [0.174, 8.581, 7.048], [0.985, 11.484, 4.792], [4.07, 6.765, 8.834], [2.936, 3.858, 5.723], [9.169, 3.904, 3.731], [7.512, 12.105, 7.509], [5.94, 13.817, 10.864], [7.109, 1.45, 0.909], [0.536, 1.346, 3.55], [4.085, 10.244, 6.461], [7.854, 12.913, 3.836], [3.696, 1.685, 13.836], [10.924, 10.572, 5.493], [8.418, 5.468, 0.147], [5.187, 12.547, 2.625], [4.621, 5.414, 13.111], [10.196, 0.776, 9.455], [2.805, 4.454, 2.146], [13.25, 12.566, 8.184], [7.807, 6.351, 8.181], [6.907, 2.469, 6.63]]}}, "structure_relaxed_by_dft": {"cubic_cell_side_angstrom": 13.938, "positions_angstrom": {"Ga": [[2.683, 4.781, 8.259], [1.047, 5.186, 4.485], [1.501, 2.402, 1.224], [10.471, 7.312, 8.548], [2.519, 8.748, 8.326], [2.721, 3.763, 12.273], [6.574, 9.662, 7.533], [8.575, 1.469, 4.853], [13.852, 5.98, 10.402], [12.166, 13.72, 3.278], [4.247, 9.048, 3.682], [1.886, 9.603, 3.494], [0.345, 11.693, 10.566], [7.219, 7.978, 5.873], [5.464, 3.984, 3.903], [8.512, 1.858, 12.775], [7.247, 11.604, 10.315], [2.804, 7.412, 13.096], [8.954, 13.526, 1.432], [6.848, 5.759, 11.845], [2.04, 1.248, 5.984], [12.087, 2.777, 6.242]], "Si": [[11.586, 4.065, 2.627], [12.612, 11.386, 12.299], [10.77, 10.128, 11.484], [10.061, 3.635, 13.118], [1.867, 9.851, 10.351], [5.963, 9.611, 9.896], [12.601, 11.41, 3.763], [4.145, 12.868, 9.485], [10.208, 7.353, 0.296], [11.273, 6.535, 6.36], [10.932, 4.143, 11.003], [9.241, 3.255, 9.655], [12.575, 7.851, 3.016], [13.605, 2.72, 13.643], [0.406, 4.573, 12.455], [13.388, 2.64, 8.255], [12.299, 2.288, 10.321], [0.904, 7.454, 3.492], [11.2, 7.917, 12.202], [8.991, 11.592, 11.955], [8.51, 11.382, 0.344], [11.843, 6.177, 1.574], [13.396, 1.052, 12.064], [4.014, 10.737, 10.631], [13.247, 3.521, 4.258], [11.213, 0.399, 1.172], [13.75, 6.141, 0.182], [10.984, 8.145, 4.687], [6.157, 11.283, 0.586], [1.677, 10.273, 1.172], [11.838, 13.505, 12.971], [0.34, 4.791, 8.361], [12.097, 9.905, 1.976], [3.512, 9.591, 13.802], [8.662, 4.101, 7.546], [13.565, 6.268, 6.704], [9.746, 9.475, 1.397], [9.749, 13.84, 11.935], [11.517, 2.692, 0.76], [1.696, 6.736, 1.346], [13.517, 10.099, 0.112], [1.209, 7.804, 11.342], [11.464, 6.344, 10.491], [10.366, 4.406, 6.033], [4.989, 12.557, 7.331], [2.904, 13.292, 13.184], [4.464, 11.513, 12.813], [0.79, 0.732, 7.987], [13.425, 8.113, 12.906], [1.325, 13.686, 11.505], [2.415, 0.545, 9.647]], "Te": [[4.443, 0.286, 5.522], [1.971, 12.758, 1.55], [5.068, 6.824, 4.897], [10.898, 0.444, 5.635], [10.604, 9.933, 8.947], [5.605, 8.861, 1.308], [3.579, 2.834, 9.884], [7.373, 8.293, 11.502], [7.0, 3.244, 10.851], [8.718, 7.976, 3.446], [0.183, 8.619, 7.147], [0.956, 11.57, 4.864], [4.127, 6.782, 8.965], [3.013, 3.814, 5.792], [9.218, 3.943, 3.767], [7.534, 12.211, 7.56], [5.987, 13.872, 10.869], [7.212, 1.507, 0.99], [0.544, 1.351, 3.623], [4.118, 10.267, 6.51], [7.904, 12.97, 3.86], [3.744, 1.7, 13.858], [10.908, 10.565, 5.47], [8.474, 5.446, 0.145], [5.276, 12.608, 2.629], [4.581, 5.439, 13.188], [10.262, 0.802, 9.495], [2.7, 4.543, 2.283], [13.234, 12.643, 8.275], [7.876, 6.459, 8.077], [6.913, 2.509, 6.671]]}}, "run_times": ["melt and quench on a learned NEP in LAMMPS, and an anneal on PET-MAD-S 1.6, 6 runs (96 to 104 atoms): 1,463 to 1,993 s each on 4 vCPUs (AMD EPYC).", "r²SCAN+rVV10 relaxation in VASP, 6 runs (96 to 104 atoms): 450 to 1,247 s each on 16 vCPUs (AMD EPYC, Intel Xeon).", "r²SCAN response to a field in VASP, with no result: 97 s on 16 vCPUs (AMD EPYC).", "r²SCAN+rVV10 elastic constants in VASP, 6 runs (96 to 104 atoms): 597 to 1,103 s each on 16 vCPUs (AMD EPYC, Intel Xeon).", "HSE06 levels in VASP, 4 runs (96 to 104 atoms): 101 to 266 s each on 16 vCPUs (AMD EPYC).", "r²SCAN optical spectrum in VASP, 4 runs (96 to 104 atoms): 439 to 712 s each on 16 vCPUs (AMD EPYC).", "r²SCAN response to a field in VASP, 3 runs (96 to 104 atoms): 2,242 to 5,385 s each on 16 vCPUs (AMD EPYC).", "r²SCAN+rVV10 force constants in VASP, 3 runs (96 to 104 atoms): 390 to 596 s each on 16 vCPUs (AMD EPYC, Intel Xeon)."]}